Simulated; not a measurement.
{"formula": "Cu2SiO3", "space_group": "Imm2", "property": "piezoelectric response", "method": {"name": "r²SCAN, from the Berry phases and stresses of strained cells, the Born charges and the vibrations at Γ, at 0 K", "program": "dft", "known_error": "In our tests of r²SCAN on three crystals like wurtzite, d₃₃ was 2 to 20% from the measured one, and a soft crystal's coefficients, or those whose electrons' and atoms' parts largely cancel, can be much further off."}, "notes": ["The remaining notes are on the crystal's structure and ground state.", "r²SCAN binds monovalent Cu in oxides too weakly against divalent Cu and the metal, by about 0.1 eV for each Cu atom in our test against measurement. So it makes Cu₂O unstable against CuO and Cu, though the real one is stable.", "r²SCAN puts Cu's and Ag's filled d levels too high, so such a compound's gap is typically 0.8 to 1.5 eV too narrow, and can close."], "caution": "The crystal's structure or ground state is in some doubt; see the notes after the results.", "structure": {"cell": {"a": 2.834, "b": 10.689, "c": 4.382}, "sites": [["Cu", "4d", 0, 0.278, 0], ["Si", "2a", 0, 0, 0.0418], ["O", "2b", 0, 0.5, 0.341], ["O", "4d", 0, 0.1264, 0.2458]], "relaxed_in": "r²SCAN", "starting_structure": "a guess, made by putting other elements into a known structure and scaling its cell"}, "values": {"largest_longitudinal_e_C_per_m2": null, "largest_longitudinal_d_pC_per_N": null, "largest_shear_d_pC_per_N": null, "size_of_hydrostatic_d_pC_per_N": null, "largest_longitudinal_g_mV_m_per_N": null, "largest_thickness_coupling_k2_percent": null, "largest_shear_thickness_coupling_k2_percent": null, "largest_clamped_film_e31f_C_per_m2": null, "largest_harvesting_figure_GPa": null, "e_C_per_m2": null, "d_pC_per_N": null}, "ground_state": {"method": "r²SCAN", "program": "dft", "energy_above_hull_meV_per_atom": 231, "magnetic_order": "none"}, "notes_on_the_results": {"notes": ["No reliable coefficients were found. A vibration at Γ is imaginary, at 117i cm⁻¹, so in r²SCAN the crystal would distort, unless zero-point motion or heat holds it. The response to a strain is given only at a minimum. That vibration's kinetic energy is 42% O, 37% Cu and 21% Si. Moving the atoms along the vibration at 117i cm⁻¹ would lower the space group to Cm.", "The remaining notes are on the crystal's structure and ground state.", "The crystal's relaxation moved far from the starting structure."]}, "run_times": {"this_property": ["r²SCAN DFPT Γ-point phonons, permittivity and Born charges with their ground state (6 atoms, 432 k-points, further k-points of its own for the field's response): 26 s on 16 vCPUs (AMD EPYC)."]}}